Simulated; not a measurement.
{"formula": "ScZrAs2", "space_group": "I4_1/amd", "property": "electric field gradients and quadrupole couplings", "method": {"name": "r²SCAN", "program": "dft", "known_error": "In our tests on 74 crystals, 83 quadrupole couplings of various elements lay typically 10% from the measured ones, and within 25% four times in five, though small ones can be far off."}, "notes": ["The gradients are for atoms at rest. Vzz is the tensor's principal value of largest size. A coupling is the size of eQVzz/h, for the isotope's tabulated quadrupole moment Q (Stone, IAEA, INDC(NDS)-0833, 2021)."], "caution": "Some of these results are doubtful; see the notes after them.", "structure": {"origin_choice": 2, "cell": {"a": 5.451, "c": 10.944}, "sites": [["Sc", "4a", 0, 0.75, 0.125], ["Zr", "4b", 0, 0.25, 0.375], ["As", "8e", 0, 0.25, 0.1235]], "relaxed_in": "r²SCAN", "starting_structure": "a calculated one, made by putting other elements into a structure from the Materials Project or the Crystallography Open Database and relaxing it with the learned potential PET-OMat"}, "values": {"sites": {"Sc": {"Vzz_1e21_V_per_m2": 0.25, "asymmetry": 0.0, "isotope": "45Sc", "quadrupole_coupling_size_MHz": 1.33, "highest_NQR_line_MHz": 0.286}, "Zr": {"Vzz_1e21_V_per_m2": 0.31, "asymmetry": 0.0, "isotope": "91Zr", "quadrupole_coupling_size_MHz": 1.32, "highest_NQR_line_MHz": 0.395}, "As": {"Vzz_1e21_V_per_m2": 0.6, "asymmetry": 0.61, "Vzz_axis": "along c (along its bonds to Sc and Zr)", "isotope": "75As", "quadrupole_coupling_size_MHz": 4.54, "highest_NQR_line_MHz": 2.41}}}, "ground_state": {"method": "r²SCAN", "program": "dft", "energy_above_hull_meV_per_atom": 12, "magnetic_order": "none"}, "notes_on_the_results": {"notes": ["At As, a coarser mesh of k-points changes the gradient by 6%.", "By Löwdin's projections, As's p orbital along the axis of Vzz holds 1.34 electrons, and the two across it 1.35 each on average. These counts move charge from anions to cations, so they compare only between sites with like neighbours, and to about 0.03 electron. In our tests an imbalance of under 0.2 electron followed the gradient poorly.", "At Sc and Zr, a coarser mesh of k-points may change the gradient by up to a quarter, or by 0.04 × 10²¹ V/m² where it is small."]}, "run_times": {"this_property": ["r²SCAN single point with electric field gradients (8 atoms, 15×15×15 k-mesh): 19 s on 16 vCPUs (AMD EPYC).", "r²SCAN single point with electric field gradients (8 atoms, 1,152 k-points): 17 s on 4 vCPUs (AMD EPYC).", "r²SCAN single point (8 atoms, 600 k-points): 17 s on 4 vCPUs (AMD EPYC).", "Together these used 7.3 vCPU-minutes."]}}